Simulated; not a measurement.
{"subject": "A step of wet etching: the Si–F bond of Si(OH)₂F–F, attacked in water by H₃O⁺ (hydrolysis), with 3 further water molecules", "context": "The molecule can be a dissolved product of etching. The etchant is met in acid baths. Clusters and etchants are crossed systematically, so this needn't be a workable etch, and one step's rate isn't a film's etch rate.", "cluster_smiles": "O[Si:1](O)(F)[F:2]", "etchant_smiles": "[OH3+:3]", "numbered_atoms": "1 is the centre, 2 leaves it, and 3 or an atom like it attacks. Protons on N, O, S and halogens are free to move, so the names are of the starting forms.", "total_charge": 1, "method": {"search": "A learned potential (OrbMol-v2), with a correction for the solvent that we fitted to DFT, searched at random for the complexes, intermediates and saddles, with protons passing directly or by way of the other molecules. It kept only paths on which the named etchant breaks the named bond, though a water may bind the centre too, and which leave the cluster's other bonds whole. So an attack by another of the molecules, on another bond or on a capping group may be faster. Most of that search ran on a quicker network that we taught to copy the potential, which then refined the lowest. All structures are closed shells, so no path by way of radicals, or of the solid's own electrons and holes, was searched.", "structures_and_vibrations": "B3LYP-D4 in PySCF, in a C-PCM continuum of water with SMD's radii (but at least 2 Å for metals), then converged the lowest candidates, followed each saddle downhill to both its ends by relaxations in short steps, and gave the vibrations, by differences of its forces. Its basis is def2-SVP on H to F, and def2-TZVP on heavier atoms without the main groups' f functions, with diffuse functions on N, chalcogens and halogens. Every structure, vibration and energy here is from DFT or beyond. ", "energies": "Final energies are single points by PySCF, in the def2-TZVPD basis with density fitting, in SMD's continuum of water at 25 °C, with SMD18's radii for Br and I and at least 2 Å for each metal. Elements past Kr have def2's scalar-relativistic core potentials, and there is no other relativity, no spin–orbit coupling and no counterpoise correction. The second continuum is C-PCM, with 1.2 times the van der Waals radii (1.32 Å for H, and at least 2.4 Å for metals) and no surface tensions. The values in a vacuum are on the same structures. There most ions with two or more negative charges don't bind their last electrons, which only the basis holds in. CCSD(T) is a composite estimate of its basis limit in a vacuum, with ωB97M-V's solvation energy added: Hartree–Fock in quadruple zeta, MP2's correlation extrapolated from triple and quadruple zeta (both by PySCF), and Psi4's DLPNO-CCSD(T) less its local MP2 in triple zeta, with its normal cut-offs, but for a tight one on pairs and looser ones on triples. The bases are jun-cc-pV(n+d)Z for H, B to F and Al to Cl, cc-pwCVnZ for the d block, and aug-cc-pwCVnZ less its highest diffuse shell for the heavier p block, with core potentials from Cu on. The d block's outer cores and the heavier p block's d shells are correlated, and other cores are frozen. On 14 small reactions of ours, the local approximation was 0.014 eV (0.6% of their mean size) from canonical CCSD(T) on average, and at most 0.04 eV (3%), and bound every complex a little too weakly.", "charges_and_bond_orders": "Charges, Wiberg's bond orders (both in intrinsic atomic orbitals) and frontier levels are ωB97M-V's in SMD. Atoms are numbered by their lines in that point's own structure, and angles are in degrees.", "free_energies": "A free energy adds to each method's energy the zero-point and thermal terms of a rigid rotor and harmonic oscillator, with Grimme's free-rotor entropy for soft modes, at 1 mol/L. Each state is the lowest arrangement that was found for it, with no symmetry number or entropy of conformers, so values are for one bond. Changes of conformer and of hydrogen bonds, the moves of protons away from an intermediate's centre or within the reactants' and products' complexes, and a metal's uptake of water are all taken to be fast.", "barriers_and_rates": "The barrier is the largest rise in free energy along the path, from the separate reactants, their complex, or any intermediate that is reached before that rise's top. B3LYP-D4, with estimated thermal terms, judges which minima off the path are so reached. But where such a minimum seemed deep enough to raise the barrier, and its way in lay within about 30 kJ/mol of that top, ωB97M-V at 25 °C settles it for all methods. Every method's barrier is along the path that is lowest by ωB97M-V, which needn't be its own lowest. Rates are Eyring's, with no tunnelling or recrossing. The continuum is that of pure water at 25 °C at every temperature, which is a rough stand-in for a hot or concentrated bath, and its own entropy is counted in the energy. Bringing molecules together costs a gas's entropy here, so a barrier from the separate reactants probably grows too fast with temperature, by roughly 15 kJ/mol in 100 K, and these rates give no reliable activation energy."}, "known_errors": "These calculations missed their check against measurements, in every method. On 31 measured rates of molecules in water, ωB97M-V's barriers are 13 kJ/mol (17%) off on average, which is over a hundredfold in rate. It orders 49 of 53 clearly different pairs of molecules' rates rightly, but its differences are about as far off as the measured ones are large. Against 19 etch rates of Si, Ge and their compounds, each taken as one site's barrier, it's 27 kJ/mol (30%) off, and orders only 16 of 21 clear pairs rightly, so it doesn't predict selectivities. Its 22 activation energies are 30 kJ/mol (51%) too low on average. No molecule tested an oxidation, fluoride's attack on Si, or any bond of Si or Ge but Si–O, and nothing tested HfO₂, ZrO₂, a low-k film or any III–V compound but AlN. H₃O⁺ has to stay beside the bond, and one of its own few waters attacks, so its barrier is probably higher than in a bath. Water's own path also runs in such a bath, so a barrier above water's doesn't mean that this etchant slows the step. In our own tests, three new searches in place of the one, with an earlier and less thorough way of following them up, moved 102 barriers by 4 kJ/mol (6%) on average, 13 of them by over 10, and by at most 26. Converging and vibrating the structures again in a triple-zeta basis on every atom moved 21 smaller cases' barriers by 1.2 kJ/mol (1.4%) on average, and by at most 4. The forces leave out the grid's response. Adding it, on a finer grid, moved 34 structures' free energies by 0.3 kJ/mol on average (0.4% of a typical barrier), and by at most 3.", "separate_reactants": {"about": "The zero of every level is the cluster alone at 1 mol/L, and the etchant together with its waters at 1 mol/L, each in the continuum.", "cluster": {"centre": "Si2", "centre's_charge": 2.09, "centre's_neighbours": [{"atoms": "Si2–F5", "group": "F, which leaves", "length_ang": 1.599, "bond_order": 0.64, "charge": -0.58, "hydrogen_bonds_accepted": 0}, {"atoms": "Si2–O1", "group": "OH", "length_ang": 1.606, "bond_order": 0.8, "charge": -0.91, "hydrogen_bonds_accepted": 0, "angle_from_the_leaving_atom": 112}, {"atoms": "Si2–O3", "group": "OH", "length_ang": 1.606, "bond_order": 0.8, "charge": -0.91, "hydrogen_bonds_accepted": 0, "angle_from_the_leaving_atom": 112}, {"atoms": "Si2–F4", "group": "F", "length_ang": 1.599, "bond_order": 0.64, "charge": -0.58, "hydrogen_bonds_accepted": 0, "angle_from_the_leaving_atom": 104}], "highest_filled_eV": -12.436, "lowest_empty_eV": 0.574}, "etchant_with_its_waters": {"molecules": "H₃O⁺ + 3 H₂O", "highest_filled_eV": -12.24, "imaginary_modes_counted_as_real_per_cm": ["30i"]}}, "mechanism": "associative: the centre takes a new group, and the bond breaks afterwards", "lowest_path_found": [{"point": "the reactants' complex", "molecules": "SiH₂O₂F₂ + H₃O⁺ + 3 H₂O", "energy_without_thermal_terms_by_ωB97M-V_kJ_per_mol": -38.9, "centre": "Si2", "centre's_charge": 2.07, "centre's_neighbours": [{"atoms": "Si2–F5", "group": "F, which leaves", "length_ang": 1.6, "bond_order": 0.63, "charge": -0.58, "hydrogen_bonds_accepted": 0}, {"atoms": "Si2–O1", "group": "OH", "length_ang": 1.601, "bond_order": 0.82, "charge": -0.93, "hydrogen_bonds_accepted": 0, "angle_from_the_leaving_atom": 112}, {"atoms": "Si2–O3", "group": "OH", "length_ang": 1.612, "bond_order": 0.79, "charge": -0.91, "hydrogen_bonds_accepted": 1, "angle_from_the_leaving_atom": 105}, {"atoms": "Si2–F4", "group": "F", "length_ang": 1.599, "bond_order": 0.64, "charge": -0.58, "hydrogen_bonds_accepted": 0, "angle_from_the_leaving_atom": 104}]}, {"point": "saddle 1", "what": "Between the two ends of its descents, Si2–O8 forms.", "unstable_mode_per_cm": "82i", "that_mode_mostly_changes": ["Si2–O8"], "free_energy_at_25_C_kJ_per_mol": {"ωB97M-V": 58.3, "PBE0-D3(BJ)": 62.2, "r²SCAN-D4": 57.3, "LC-ωPBE-D3(BJ)": 65.9, "CCSD(T)": 61.8, "ωB97M-V in C-PCM": 66.1}, "energy_without_thermal_terms_by_ωB97M-V_kJ_per_mol": -13.2, "centre": "Si2", "centre's_charge": 2.06, "centre's_neighbours": [{"atoms": "Si2–F5", "group": "F, which leaves", "length_ang": 1.608, "bond_order": 0.62, "charge": -0.59, "hydrogen_bonds_accepted": 0}, {"atoms": "Si2–O1", "group": "OH", "length_ang": 1.613, "bond_order": 0.8, "charge": -0.9, "hydrogen_bonds_accepted": 0, "angle_from_the_leaving_atom": 102}, {"atoms": "Si2–O3", "group": "OH", "length_ang": 1.636, "bond_order": 0.72, "charge": -0.87, "hydrogen_bonds_accepted": 1, "angle_from_the_leaving_atom": 104}, {"atoms": "Si2–F4", "group": "F", "length_ang": 1.596, "bond_order": 0.64, "charge": -0.57, "hydrogen_bonds_accepted": 0, "angle_from_the_leaving_atom": 103}, {"atoms": "Si2–O8", "group": "OH₂", "length_ang": 2.619, "bond_order": 0.11, "charge": -0.77, "hydrogen_bonds_accepted": 0, "angle_from_the_leaving_atom": 176}]}, {"point": "intermediate 1", "what": "an adduct", "molecules": "SiH₄O₃F₂ + H₃O⁺ + 2 H₂O", "free_energy_at_25_C_kJ_per_mol": {"ωB97M-V": 50.9, "PBE0-D3(BJ)": 50.2, "r²SCAN-D4": 45.6, "LC-ωPBE-D3(BJ)": 51.2, "CCSD(T)": 57.7, "ωB97M-V in C-PCM": 57.9}, "energy_without_thermal_terms_by_ωB97M-V_kJ_per_mol": -23.0, "centre": "Si2", "centre's_charge": 2.0, "centre's_neighbours": [{"atoms": "Si2–F5", "group": "F, which leaves", "length_ang": 1.626, "bond_order": 0.6, "charge": -0.6, "hydrogen_bonds_accepted": 0}, {"atoms": "Si2–O1", "group": "OH", "length_ang": 1.669, "bond_order": 0.67, "charge": -0.86, "hydrogen_bonds_accepted": 1, "angle_from_the_leaving_atom": 116}, {"atoms": "Si2–O3", "group": "OH", "length_ang": 1.646, "bond_order": 0.74, "charge": -0.92, "hydrogen_bonds_accepted": 0, "angle_from_the_leaving_atom": 118}, {"atoms": "Si2–F4", "group": "F", "length_ang": 1.673, "bond_order": 0.55, "charge": -0.63, "hydrogen_bonds_accepted": 0, "angle_from_the_leaving_atom": 93}, {"atoms": "Si2–O8", "group": "OH₂", "length_ang": 1.898, "bond_order": 0.39, "charge": -0.7, "hydrogen_bonds_accepted": 0, "angle_from_the_leaving_atom": 88}]}, {"point": "saddle 2", "what": "Between the two ends of its descents, H13 moves from O8 to O9 and H20 moves from O9 to O6.", "unstable_mode_per_cm": "654i", "that_mode_mostly_changes": ["O8–H13", "O9–H13"], "free_energy_at_25_C_kJ_per_mol": {"ωB97M-V": 90.6, "PBE0-D3(BJ)": 88.8, "r²SCAN-D4": 80.3, "LC-ωPBE-D3(BJ)": 91.5, "CCSD(T)": 102.1, "ωB97M-V in C-PCM": 115.5}, "energy_without_thermal_terms_by_ωB97M-V_kJ_per_mol": 15.0, "centre": "Si2", "centre's_charge": 1.98, "centre's_neighbours": [{"atoms": "Si2–F5", "group": "F, which leaves", "length_ang": 1.749, "bond_order": 0.44, "charge": -0.59, "hydrogen_bonds_accepted": 1}, {"atoms": "Si2–O1", "group": "OH", "length_ang": 1.653, "bond_order": 0.75, "charge": -0.91, "hydrogen_bonds_accepted": 0, "angle_from_the_leaving_atom": 91}, {"atoms": "Si2–O3", "group": "OH", "length_ang": 1.668, "bond_order": 0.7, "charge": -0.89, "hydrogen_bonds_accepted": 1, "angle_from_the_leaving_atom": 88}, {"atoms": "Si2–F4", "group": "F", "length_ang": 1.683, "bond_order": 0.52, "charge": -0.64, "hydrogen_bonds_accepted": 0, "angle_from_the_leaving_atom": 176}, {"atoms": "Si2–O8", "group": "OH₂", "length_ang": 1.737, "bond_order": 0.56, "charge": -0.77, "hydrogen_bonds_accepted": 0, "angle_from_the_leaving_atom": 86}], "other_changing_bonds": [{"atoms": "O6–H20", "length_ang": 1.535, "bond_order": 0.19}, {"atoms": "O8–H13", "length_ang": 1.211, "bond_order": 0.41}, {"atoms": "O9–H13", "length_ang": 1.212, "bond_order": 0.42}, {"atoms": "O9–H20", "length_ang": 1.033, "bond_order": 0.64}]}, {"point": "intermediate 2", "what": "an adduct", "molecules": "SiH₃O₃F₂⁻ + 2 H₃O⁺ + H₂O", "free_energy_at_25_C_kJ_per_mol": {"ωB97M-V": 60.4, "PBE0-D3(BJ)": 57.4, "r²SCAN-D4": 49.9, "LC-ωPBE-D3(BJ)": 58.6, "ωB97M-V in C-PCM": 76.5}, "energy_without_thermal_terms_by_ωB97M-V_kJ_per_mol": -16.6, "centre": "Si2", "centre's_charge": 1.98, "centre's_neighbours": [{"atoms": "Si2–F5", "group": "F, which leaves", "length_ang": 1.682, "bond_order": 0.5, "charge": -0.65, "hydrogen_bonds_accepted": 0}, {"atoms": "Si2–O1", "group": "OH", "length_ang": 1.662, "bond_order": 0.73, "charge": -0.92, "hydrogen_bonds_accepted": 0, "angle_from_the_leaving_atom": 91}, {"atoms": "Si2–O3", "group": "OH", "length_ang": 1.702, "bond_order": 0.62, "charge": -0.82, "hydrogen_bonds_accepted": 1, "angle_from_the_leaving_atom": 89}, {"atoms": "Si2–F4", "group": "F", "length_ang": 1.713, "bond_order": 0.5, "charge": -0.66, "hydrogen_bonds_accepted": 0, "angle_from_the_leaving_atom": 177}, {"atoms": "Si2–O8", "group": "OH", "length_ang": 1.702, "bond_order": 0.62, "charge": -0.82, "hydrogen_bonds_accepted": 1, "angle_from_the_leaving_atom": 88}]}, {"point": "saddle 3", "what": "Between the two ends of its descents, Si2–F5 breaks and H19 moves from O8 to F5.", "unstable_mode_per_cm": "229i", "that_mode_mostly_changes": ["Si2–F5", "F5–H19", "O8–H19"], "free_energy_at_25_C_kJ_per_mol": {"ωB97M-V": 85.9, "PBE0-D3(BJ)": 85.0, "r²SCAN-D4": 78.4, "LC-ωPBE-D3(BJ)": 86.8, "CCSD(T)": 97.2, "ωB97M-V in C-PCM": 101.1}, "energy_without_thermal_terms_by_ωB97M-V_kJ_per_mol": 19.5, "centre": "Si2", "centre's_charge": 1.99, "centre's_neighbours": [{"atoms": "Si2–F5", "group": "F, which leaves", "length_ang": 2.255, "bond_order": 0.18, "charge": -0.59, "hydrogen_bonds_accepted": 1}, {"atoms": "Si2–O1", "group": "OH", "length_ang": 1.632, "bond_order": 0.77, "charge": -0.91, "hydrogen_bonds_accepted": 0, "angle_from_the_leaving_atom": 83}, {"atoms": "Si2–O3", "group": "OH", "length_ang": 1.631, "bond_order": 0.76, "charge": -0.91, "hydrogen_bonds_accepted": 0, "angle_from_the_leaving_atom": 81}, {"atoms": "Si2–F4", "group": "F", "length_ang": 1.629, "bond_order": 0.58, "charge": -0.61, "hydrogen_bonds_accepted": 0, "angle_from_the_leaving_atom": 179}, {"atoms": "Si2–O9", "group": "OH", "length_ang": 1.666, "bond_order": 0.67, "charge": -0.85, "hydrogen_bonds_accepted": 1, "angle_from_the_leaving_atom": 80}], "other_changing_bonds": [{"atoms": "F5–H19", "length_ang": 1.167, "bond_order": 0.38}, {"atoms": "O8–H19", "length_ang": 1.18, "bond_order": 0.44}]}, {"point": "the products' complex", "molecules": "SiH₃O₃F + HF + H₃O⁺ + 2 H₂O", "energy_without_thermal_terms_by_ωB97M-V_kJ_per_mol": -2.0, "centre": "Si2", "centre's_charge": 2.04, "centre's_neighbours": [{"atoms": "Si2–F5", "group": "FH, which leaves", "length_ang": 4.645, "bond_order": 0, "charge": -0.56, "hydrogen_bonds_accepted": 1}, {"atoms": "Si2–O1", "group": "OH", "length_ang": 1.605, "bond_order": 0.81, "charge": -0.92, "hydrogen_bonds_accepted": 0}, {"atoms": "Si2–O3", "group": "OH", "length_ang": 1.636, "bond_order": 0.72, "charge": -0.88, "hydrogen_bonds_accepted": 1}, {"atoms": "Si2–F4", "group": "F", "length_ang": 1.6, "bond_order": 0.64, "charge": -0.58, "hydrogen_bonds_accepted": 0}, {"atoms": "Si2–O9", "group": "OH", "length_ang": 1.632, "bond_order": 0.74, "charge": -0.88, "hydrogen_bonds_accepted": 1}]}], "barrier": {"range_over_the_methods_kJ_per_mol": 35.2, "that_range_as_percent_of_ωB97M-V's_barrier": 39, "by_ωB97M-V_it_runs": "from the separate reactants to saddle 2", "its_parts_by_ωB97M-V_kJ_per_mol": {"energy_in_a_vacuum": 99.1, "the_continuum": -84.1, "zero_point_energy": 13.2, "thermal_enthalpy": -9.6, "minus_T_times_entropy": 72.0}, "the_same_rise_by_the_structures'_B3LYP-D4_kJ_per_mol": 87.7}, "rates": [{"celsius": 25, "barrier_by_ωB97M-V_kJ_per_mol": 90.6, "log10_of_the_rate_per_second_with_1_mol_per_L_of_etchant": {"ωB97M-V": -3.1, "PBE0-D3(BJ)": -2.8, "r²SCAN-D4": -1.3, "LC-ωPBE-D3(BJ)": -3.2, "CCSD(T)": -5.1, "ωB97M-V in C-PCM": -7.4}, "log10_of_the_dilute_rate_constant_from_the_separate_reactants_by_ωB97M-V_L_per_mol_s": -3.1}, {"celsius": 80, "barrier_by_ωB97M-V_kJ_per_mol": 103.2, "log10_of_the_rate_per_second_with_1_mol_per_L_of_etchant": {"ωB97M-V": -2.4, "PBE0-D3(BJ)": -2.1, "r²SCAN-D4": -0.9, "LC-ωPBE-D3(BJ)": -2.5, "CCSD(T)": -4.1, "ωB97M-V in C-PCM": -6.1}}, {"celsius": 160, "barrier_by_ωB97M-V_kJ_per_mol": 121.6, "log10_of_the_rate_per_second_with_1_mol_per_L_of_etchant": {"ωB97M-V": -1.7, "PBE0-D3(BJ)": -1.5, "r²SCAN-D4": -0.5, "LC-ωPBE-D3(BJ)": -1.8, "CCSD(T)": -3.1, "ωB97M-V in C-PCM": -4.7}}], "another_path": {"mechanism": "associative: the centre takes a new group, and the bond breaks afterwards", "points": ["the reactants' complex", "saddle 1", "intermediate 1", {"point": "saddle 4", "what": "Between the two ends of its descents, Si2–F5 breaks, H12 moves from O6 to O8 and H17 moves from O9 to F5.", "unstable_mode_per_cm": "222i", "that_mode_mostly_changes": ["Si2–F5", "F5–H17", "O9–H17"], "free_energy_at_25_C_kJ_per_mol": {"ωB97M-V": 90.9, "PBE0-D3(BJ)": 89.2, "r²SCAN-D4": 81.1, "LC-ωPBE-D3(BJ)": 90.8, "CCSD(T)": 102.9, "ωB97M-V in C-PCM": 106.2}, "centre": "Si2", "centre's_charge": 1.99, "centre's_neighbours": [{"atoms": "Si2–F5", "group": "F, which leaves", "length_ang": 2.263, "bond_order": 0.18, "charge": -0.6, "hydrogen_bonds_accepted": 1}, {"atoms": "Si2–O1", "group": "OH", "length_ang": 1.632, "bond_order": 0.77, "charge": -0.91, "hydrogen_bonds_accepted": 0, "angle_from_the_leaving_atom": 80}, {"atoms": "Si2–O3", "group": "OH", "length_ang": 1.632, "bond_order": 0.77, "charge": -0.91, "hydrogen_bonds_accepted": 0, "angle_from_the_leaving_atom": 82}, {"atoms": "Si2–F4", "group": "F", "length_ang": 1.627, "bond_order": 0.58, "charge": -0.61, "hydrogen_bonds_accepted": 0, "angle_from_the_leaving_atom": 178}, {"atoms": "Si2–O6", "group": "OH", "length_ang": 1.662, "bond_order": 0.66, "charge": -0.82, "hydrogen_bonds_accepted": 1, "angle_from_the_leaving_atom": 85}], "other_changing_bonds": [{"atoms": "F5–H17", "length_ang": 1.199, "bond_order": 0.35}, {"atoms": "O6–H12", "length_ang": 1.327, "bond_order": 0.3}, {"atoms": "O8–H12", "length_ang": 1.11, "bond_order": 0.52}, {"atoms": "O9–H17", "length_ang": 1.15, "bond_order": 0.47}], "other_imaginary_modes_counted_as_real_per_cm": ["82i", "2i"]}, "the products' complex"], "barrier_at_25_C_kJ_per_mol": {"ωB97M-V": 90.9, "PBE0-D3(BJ)": 89.2, "r²SCAN-D4": 81.1, "LC-ωPBE-D3(BJ)": 90.8, "CCSD(T)": 102.9, "ωB97M-V in C-PCM": 106.2}}, "net_reaction": {"about": "That bond's reaction with the neutral reagent, between separate molecules in the continuum with no explicit water, each at 1 mol/L but for water, which is pure. Against eight measured equilibria, ωB97M-V's net reactions are 28 kJ/mol (109%) too favourable for the four in which HF replaces a borate's OH, and 6 (47%) off on average for the rest. Against the NBS tables (Wagman et al., J. Phys. Chem. Ref. Data 11, Suppl. 2, 1982), ωB97M-V in SMD hydrates a lone HF 14 kJ/mol (43%) too weakly, and a water 4 kJ/mol (16%) too strongly, which by itself makes the side with HF too high.", "smiles": "O + O[Si](O)(F)F >> F + O[Si](O)(O)F", "free_energy_at_25_C_kJ_per_mol": {"ωB97M-V": 28.8, "PBE0-D3(BJ)": 27.6, "r²SCAN-D4": 31.4, "LC-ωPBE-D3(BJ)": 27.3, "CCSD(T)": 30.2}, "energy_without_thermal_terms_by_ωB97M-V_kJ_per_mol": 37.9}, "other_saddles_or_held_points": {"about": "These are the structures' own B3LYP-D4 energies, with no thermal terms, above the reactants' complex. None is on the paths above.", "list": [{"between": ["the reactants' complex", "an adduct"], "is_a_saddle": true, "energy_kJ_per_mol": 56.6, "changing_bonds_ang": ["Si–O 2.25", "O–H 1.20", "O–H 1.21"]}]}, "starts_in_the_search": 9450, "series": ["Si–F, with OH or F on the centre, in which what changes is the number of F groups on the centre", "Si(OH)₂F–F with each etchant"], "structures_ang": {"the separate cluster": ["O 0.055 1.149 -0.983", "Si -0.096 0.006 0.135", "O 0.892 -1.186 -0.295", "F 0.244 0.556 1.598", "F -1.608 -0.497 0.266", "H -0.466 1.967 -0.954", "H 0.980 -1.995 0.233"], "the reactants' complex": ["O -2.191 0.045 -0.670", "Si -1.994 -0.985 0.540", "O -0.650 -0.837 1.416", "F -3.296 -0.840 1.457", "F -2.020 -2.507 0.051", "O 1.732 -1.742 0.182", "O -0.192 0.687 -2.364", "O 1.711 0.683 -0.569", "O 0.503 1.594 1.584", "H -1.464 0.267 -1.311", "H -0.266 0.067 1.576", "H 0.951 -1.689 0.772", "H -0.335 1.535 -2.818", "H 1.061 1.786 2.356", "H -0.059 0.033 -3.071", "H 2.477 -1.998 0.749", "H 1.017 0.717 -1.306", "H 1.301 1.141 0.232", "H -0.087 2.360 1.487", "H 1.802 -0.315 -0.294"], "saddle 1": ["O -1.791 -2.114 -1.452", "Si -0.241 -1.708 -1.642", "O 0.747 -1.644 -0.340", "F 0.021 -0.464 -2.607", "F 0.322 -2.945 -2.501", "O -0.729 0.434 2.484", "O 1.449 0.451 1.099", "O -1.296 0.335 -0.389", "O 0.852 2.292 -0.605", "H -2.350 -1.449 -1.018", "H 1.364 -2.383 -0.204", "H -0.831 -0.307 3.103", "H 0.803 3.204 -0.274", "H -0.970 1.230 2.986", "H 1.310 1.234 0.457", "H 1.261 -0.369 0.546", "H 1.420 2.329 -1.392", "H -0.727 1.102 -0.592", "H 0.666 0.488 1.753", "H -1.281 0.285 0.586"], "intermediate 1": ["O 0.639 -0.483 1.380", "Si 1.853 0.500 0.794", "O 3.118 -0.030 -0.116", "F 2.685 0.525 2.245", "F 1.553 2.098 0.846", "O -1.496 1.558 -0.896", "O -2.737 -0.869 -0.803", "O 0.873 0.436 -0.830", "O -0.892 -2.173 0.196", "H 0.714 -0.713 2.320", "H 3.951 -0.146 0.365", "H -1.653 2.150 -0.141", "H -2.408 0.064 -0.838", "H -1.710 -1.621 -0.243", "H -3.518 -0.860 -0.225", "H -1.650 2.102 -1.687", "H -0.398 -2.616 -0.517", "H 1.363 0.695 -1.629", "H -0.260 -1.505 0.644", "H -0.028 0.890 -0.864"], "saddle 2": ["O -1.942 0.594 -2.497", "Si -1.490 0.141 -0.973", "O -1.456 -1.433 -0.423", "F -3.043 0.438 -0.396", "F 0.163 -0.072 -1.504", "O 0.400 -1.763 1.677", "O 2.440 0.657 -0.694", "O -0.861 1.309 0.148", "O 1.033 0.703 1.524", "H -1.237 0.572 -3.160", "H -2.294 -1.738 -0.042", "H 1.116 -2.375 1.444", "H 0.083 1.067 0.866", "H -0.227 -1.789 0.916", "H 1.580 0.341 -1.131", "H 2.198 0.743 0.278", "H 1.104 1.183 2.368", "H -1.540 1.767 0.674", "H 3.114 -0.046 -0.785", "H 0.859 -0.299 1.709"], "intermediate 2": ["O 0.167 -2.538 2.050", "Si 0.511 -1.581 0.735", "O 1.687 -0.355 0.832", "F 1.701 -2.670 0.160", "F -0.640 -0.456 1.224", "O -1.780 -0.007 -1.717", "O 1.231 2.059 0.616", "O -0.343 -1.750 -0.726", "O -0.948 2.313 -0.821", "H 0.693 -3.349 2.099", "H 2.585 -0.602 0.560", "H -2.705 -0.137 -1.439", "H -1.174 -0.775 -1.274", "H -1.479 0.898 -1.370", "H 1.428 1.008 0.735", "H 1.074 2.450 1.495", "H 0.056 -2.337 -1.388", "H -0.799 2.930 -1.560", "H -1.648 2.724 -0.283", "H 0.383 2.176 0.072"], "saddle 3": ["O 0.916 -2.938 -0.025", "Si 1.690 -1.595 -0.536", "O 2.975 -1.019 0.287", "F 2.474 -2.247 -1.806", "F 0.609 -0.663 1.210", "O 0.251 1.927 -0.650", "O -2.176 1.954 0.182", "O -1.729 -0.471 1.231", "O 0.769 -0.461 -1.337", "H 0.373 -2.852 0.773", "H 2.783 -0.577 1.127", "H 0.381 2.503 -1.426", "H 0.462 0.953 -0.926", "H -2.376 2.673 0.807", "H -2.857 2.006 -0.510", "H -1.987 0.431 0.891", "H -2.072 -0.544 2.138", "H -0.731 1.990 -0.357", "H -0.553 -0.561 1.234", "H 0.796 -0.509 -2.308"], "the products' complex": ["O -0.544 2.192 -0.643", "Si -0.721 1.628 0.849", "O -1.606 0.252 0.810", "F -1.496 2.767 1.663", "F 1.017 -2.589 -0.031", "O -0.947 -1.453 -1.148", "O -0.019 0.425 -2.667", "O 1.789 -1.224 1.745", "O 0.655 1.274 1.651", "H -0.305 1.600 -1.400", "H -1.801 -0.234 1.629", "H -0.573 -0.800 -1.838", "H -0.159 -1.950 -0.742", "H 0.916 0.334 -2.921", "H -0.499 0.608 -3.493", "H 1.370 -0.326 1.728", "H 1.558 -1.613 2.605", "H -1.312 -0.878 -0.411", "H 1.356 -1.971 0.782", "H 1.321 1.958 1.832"], "saddle 4": ["O 1.245 -2.275 1.286", "Si 1.399 -1.018 0.257", "O 1.835 -1.255 -1.297", "F 2.804 -0.425 0.824", "F -0.541 -1.909 -0.496", "O 0.484 0.333 0.575", "O -1.870 1.304 -0.318", "O 1.281 2.353 1.679", "O -2.325 -0.898 -1.638", "H 0.450 -2.816 1.163", "H 1.165 -1.666 -1.864", "H 0.948 1.416 1.184", "H -1.702 2.141 -0.784", "H -2.291 0.032 -1.258", "H -2.500 1.522 0.389", "H -0.420 0.541 0.217", "H -1.444 -1.421 -1.115", "H 2.052 2.715 1.202", "H -2.148 -0.830 -2.593", "H 1.577 2.156 2.588"]}, "run_times": ["search by a learned potential (OrbMol-v2) plus a model of solvation, 2 runs (13 to 20 atoms): 310 to 1,073 s each on 16 vCPUs (AMD EPYC).", "convergence of saddles, with the descents to their ends, by B3LYP-D4 in C-PCM water, in PySCF, 7 runs (20 atoms): 225 to 598 s each on 8 vCPUs (AMD EPYC, Intel Xeon).", "relaxation of the lowest candidates by B3LYP-D4 in C-PCM water, in PySCF, 5 runs (20 atoms): 34 to 330 s each on 8 vCPUs (AMD EPYC).", "vibrations by B3LYP-D4 in C-PCM water, in PySCF, 8 runs (20 atoms): 229 to 422 s each on 16 vCPUs (AMD EPYC, Intel Xeon).", "search by a learned potential (OrbMol-v2) plus a model of solvation, 4 runs (2 to 8 atoms): 10 to 142 s each on 4 vCPUs (AMD EPYC).", "relaxation of the lowest candidates by B3LYP-D4 in C-PCM water, in PySCF, 5 runs (2 to 13 atoms): 12 to 107 s each on 4 vCPUs (AMD EPYC).", "vibrations by B3LYP-D4 in C-PCM water, in PySCF, 5 runs (2 to 13 atoms): 7 to 149 s each on 4 vCPUs (AMD EPYC, Intel Xeon).", "def2-TZVPD single points in PySCF, in four functionals in SMD water, and in ωB97M-V also in C-PCM and a vacuum, 13 runs (2 to 20 atoms): 11 to 471 s each on 4 vCPUs (AMD EPYC, Intel Xeon)."]}